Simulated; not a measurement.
{"formula": "VPd6Te", "space_group": "P4/mmm", "property": "magnetic ground state among collinear orders", "method": {"name": "r²SCAN", "program": "dft", "known_error": "On metals of V to Ni other than oxides and halides in our tests, it told rightly whether a magnet has a net moment or is an antiferromagnet in 82 of 96, made strong magnets' net moments 14% too large on average, and gave moments to 13 of 22 that have no magnetic order. Its competing phases and elements may have used any of our builds. Put on one zero, their energies agreed within 0.13 meV per atom in nine of ten, but about one magnetic run in fifty ended in another state."}, "notes": ["The moments are spins alone, and a site's is that within a sphere whose radius is about 0.4 of its atom's shortest bond.", "The values with spin–orbit coupling rest on a further run, with no atom moved and the spins started along c. All the others leave it out.", "Plain r²SCAN's moments in the antiferromagnetic metals that we tested were about right where the measured ones are large, but 1 to 2 μB too high where those are about 2 μB or less. Plain r²SCAN also gives moments, small or large, to many metals that have no magnetic order."], "caution": "Some of these results are doubtful; see the notes after them.", "values": {"magnetic_order": "antiferromagnetic", "kind_of_order_is_decided_in_this_method": false, "net_moment_μB_per_formula_unit": 0.0, "site_moments_μB": {"V": [1.78, -1.78], "Te": [0.03, -0.03]}, "with_spin_orbit": {"sizes_of_spin_moments_μB": {"V": 1.8}}, "without_it_on_the_same_k_points": {"sizes_of_spin_moments_μB": {"V": 1.81}}, "list_of_orders": [{"order": "the ground state's order (spins opposed in all of the V–V pairs at 3.96 Å and none at 8.00 Å)", "energy_meV_per_magnetic_atom": -0.7}, {"order": "parallel spins", "energy_meV_per_magnetic_atom": 0}, {"order": "spins opposed in all of the V–V pairs at 3.96 Å and all at 8.00 Å", "energy_meV_per_magnetic_atom": 5.4}, {"order": "spins opposed in none of the V–V pairs at 3.96 Å and half at 8.00 Å", "energy_meV_per_magnetic_atom": 12.3}]}, "structure": {"cell": {"a": 3.959, "c": 7.997}, "sites": [["V", "1a", 0, 0, 0], ["Pd", "1c", 0.5, 0.5, 0], ["Pd", "1d", 0.5, 0.5, 0.5], ["Pd", "4i", 0, 0.5, 0.2336], ["Te", "1b", 0, 0, 0.5]], "relaxed_in": "r²SCAN", "starting_structure": "a calculated one from the Alexandria database"}, "ground_state": {"method": "r²SCAN", "program": "dft", "energy_above_hull_meV_per_atom": 54}, "notes_on_the_results": {"notes": ["By their coarse meshes of k-points, the list's energies can be several meV off.", "The magnetic order is undecided, since the lowest states are too close to rank with confidence. One of them has a net moment of 1.8 μB per formula unit, and the values are for another. Spins are opposed in all of the V–V pairs at 3.96 Å and in none at 5.60 Å. The spins form alternating (110) layers, 2.8 Å apart.", "This is the lowest state found from eight collinear starts. The list's distances and energies, per V, are from rougher runs with fewer k-points, on the structure relaxed from parallel spins. With the full k-points, and relaxed only where that promised a gain, this state lies 2.3 meV per V below parallel spins. Relaxing this order promised next to no gain, so its structure is the one to which the parallel start relaxed. The list leaves out further states, from +25 up."]}}